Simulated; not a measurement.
{"formula": "Pd3Ag4Au4", "space_group": "Amm2", "property": "electric field gradients and quadrupole couplings", "method": {"name": "r²SCAN", "program": "our DFT code", "known_error": "These runs use's own PAW data, which differ from the ground state's."}, "notes": ["The gradients are for atoms at rest. Vzz is the tensor's principal value of largest size. A coupling is the size of eQVzz/h, for the isotope's tabulated quadrupole moment Q (Stone, IAEA, INDC(NDS)-0833, 2021). A site's number counts its element's sites in the structure's order.", "Spin–orbit coupling is left out, which can move the gradients at and beside Au. In our tests it moved some heavy elements' by next to nothing, and Bi's in Bi₂Se₃ by over half."], "caution": "Some of these results are doubtful; see the notes after them.", "structure": {"cell": {"a": 8.038, "b": 4.019, "c": 11.952}, "sites": [["Pd", "2a", 0, 0, 0], ["Pd", "4c", 0.2552, 0, 0.1623], ["Ag", "2a", 0, 0, 0.3312], ["Ag", "2b", 0.5, 0, 0.3345], ["Ag", "4c", 0.255, 0, 0.8328], ["Au", "2a", 0, 0, 0.6642], ["Au", "2b", 0.5, 0, 0.6592], ["Au", "4c", 0.2532, 0, 0.4983]], "relaxed_in": "r²SCAN", "starting_structure": "a calculated one from the Alexandria database"}, "values": {"sites": {"Pd1": {"Vzz_1e21_V_per_m2": 1.37, "asymmetry": 0.04, "isotope": "105Pd", "quadrupole_coupling_size_MHz": 21.9, "highest_NQR_line_MHz": 6.56}, "Pd2": {"Vzz_1e21_V_per_m2": 1.23, "asymmetry": 0.97, "isotope": "105Pd", "quadrupole_coupling_size_MHz": 19.6, "highest_NQR_line_MHz": 5.22}, "Ag1": {"Vzz_1e21_V_per_m2": -2.14, "asymmetry": 0.68}, "Ag2": {"Vzz_1e21_V_per_m2": 3.53, "asymmetry": 0.41}, "Ag3": {"Vzz_1e21_V_per_m2": 3.71, "asymmetry": 0.48}, "Au1": {"Vzz_1e21_V_per_m2": 4.82, "asymmetry": 0.02, "Vzz_axis": "along c", "isotope": "197Au", "quadrupole_coupling_size_MHz": 63.7, "highest_NQR_line_MHz": 31.9}, "Au2": {"Vzz_1e21_V_per_m2": -9.27, "asymmetry": 0.54, "Vzz_axis": "along a", "isotope": "197Au", "quadrupole_coupling_size_MHz": 123, "highest_NQR_line_MHz": 64.2}, "Au3": {"Vzz_1e21_V_per_m2": -6.44, "asymmetry": 0.34, "Vzz_axis": "at 36° to its shortest bond (to Au)", "isotope": "197Au", "quadrupole_coupling_size_MHz": 85.2, "highest_NQR_line_MHz": 43.4}}}, "ground_state": {"method": "r²SCAN", "program": "our DFT code", "energy_above_hull_meV_per_atom": 75, "magnetic_order": "none"}, "notes_on_the_results": {"notes": ["At Au1, a coarser mesh of k-points changes the gradient by 18%.", "At Au2, a coarser mesh of k-points changes the gradient by 6%.", "At Au3, a coarser mesh of k-points changes the gradient by 9%.", "By Löwdin's projections in our DFT code, Au1's d orbitals hold 9.77 electrons, and dxy + dx²−y² − (dxz + dyz)/2 − dz² is 0.00, with z along the axis of Vzz; Au2's d orbitals hold 9.78 electrons, and dxy + dx²−y² − (dxz + dyz)/2 − dz² is +0.02, with z along the axis of Vzz; Au3's d orbitals hold 9.78 electrons, and dxy + dx²−y² − (dxz + dyz)/2 − dz² is +0.02, with z along the axis of Vzz. These counts move charge from anions to cations, so they compare only between sites with like neighbours, and to about 0.03 electron. A positive imbalance makes Vzz more positive, but uneven p orbitals, which aren't counted, often outweigh it.", "The gradient at Pd1 and Pd2 is what is left of large parts that cancel. In our repeats of gradients over 0.3 × 10²¹ V/m² that passed our other checks, our DFT code's and VASP's sizes differed by over a quarter at 3 of 36 sites of Pd.", "The gradient at Au1, Au2 and Au3 is less sure than the known error says. Those of linear gold(I) were 11 to 38% too small, and those of square-planar gold(III) up to 1.9 mm/s off, most of all where the measured one is near zero.", "At Pd1, Pd2, Ag1, Ag2 and Ag3, a coarser mesh of k-points may change the gradient by up to a quarter, or by 0.04 × 10²¹ V/m² where it is small.", "Where the asymmetry is near 1, Vzz's sign and axis say little.", "The remaining notes are on the crystal's structure and ground state.", "Another structure of this formula, one from Alexandria in space group C2/m, lies 64 meV per atom below the crystal."]}, "run_times": {"this_property": ["Our DFT code, r²SCAN single point with electric field gradients (11 atoms, 960 k-points): 1.9 min on 4 vCPUs (Intel Xeon).", "Our DFT code, r²SCAN single point with electric field gradients on a coarser k-mesh as a check (11 atoms, 432 k-points): 48 s on 4 vCPUs (Intel Xeon).", "Our DFT code, r²SCAN single point (11 atoms, 432 k-points): 45 s on 4 vCPUs (AMD EPYC).", "Together these used 14 vCPU-minutes."]}}